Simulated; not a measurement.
{"formula": "BaSnGeO5", "space_group": "C2/c", "property": "surface energy and band edges", "of": {"face": "(1 1 0)", "termination": "O, with Ba at 1.46 Å beneath it as cut"}, "method": {"name": "r²SCAN on a slab, with HSE06 for the band edges that are marked so", "program": "dft", "known_error": "In our tests on ten faces, ionisation energies were on average 0.4 eV off in HSE06 and 0.8 in r²SCAN, and up to 1.1 and 1.7 too low (MgO), and seven faces' affinities 0.3 and 0.4 eV off on average, and up to 0.9 and 1.2; the surface energy is untested."}, "notes": ["The band edges are the crystal's own, and leave out the face's states in the gap.", "The cut isn't flat, but goes round some atoms.", "The cut breaks 14.0 Ba–O (2.66 to 2.71 Å) and 4.7 Sn–O (2.17 Å) bonds per nm², for the two new faces together.", "The slab is bare and stoichiometric. A learned potential (PET-OMat) chose its cut and starting positions, from which r²SCAN relaxed it, with its middle held. A reconstruction may have been missed.", "The values leave out spin–orbit coupling.", "The remaining notes are on the crystal's structure and ground state.", "The gap in r²SCAN is typically 20 to 30% too narrow, by our tests."], "caution": "Some of these results are doubtful; see the notes after them.", "values": {"surface_energy_J_per_m2": 0.93, "ionisation_energy_eV": 7.39, "electron_affinity_eV": 4.38, "ionisation_energy_hse06_eV": 8.2, "electron_affinity_hse06_eV": 4.14, "gap_at_face_eV": 1.74, "filled_surface_states_above_valence_top_eV": 1.28, "tensile_surface_stress_averaged_over_directions_N_per_m": 2.5, "outer_atoms_move_out_from_slab_middle_A": {"O": -0.36}}, "structure": {"cell": {"a": 7.101, "b": 9.57, "c": 7.412, "beta": 113.46}, "sites": [["Ba", "4e", 0, 0.3382, 0.25], ["Sn", "4a", 0, 0, 0], ["Ge", "4e", 0, 0.6918, 0.25], ["O", "4e", 0, 0.0688, 0.25], ["O", "8f", 0.096, 0.2026, 0.6099], ["O", "8f", 0.1896, 0.4205, 0.9142]], "relaxed_in": "r²SCAN", "starting_structure": "a calculated one from the Alexandria database", "slab": {"atoms": 48, "thickness_A": 16.2, "surface_cell": {"a": 5.96, "b": 7.41, "gamma": 103.7}}}, "ground_state": {"method": "r²SCAN", "program": "dft", "energy_above_hull_meV_per_atom": 19, "magnetic_order": "none"}, "notes_on_the_results": {"notes": ["The surface energy isn't converged with thickness: a thinner slab gives 1.01 J/m².", "The surface stress isn't converged with thickness: a thinner slab gives 2.0 N/m."]}, "run_times": {"this_property": ["The learned potential PET-OMat, first guess at the structure, which DFT may not use (16 atoms): 7 s on 4 vCPUs (AMD EPYC).", "The learned potential PET-OMat, screening and relaxations of candidate slabs, 2 runs (at most 128 atoms): 3.7 min (1 face) and 14 min (14 faces) on 16 vCPUs (AMD EPYC).", "r²SCAN relaxation in a fixed cell, 4 runs (cell with vacuum): from 20 s (32 atoms, 9 k-points, 5 steps) to 55 s (96 atoms, 6 k-points, 6 steps) on 16 vCPUs (AMD EPYC), summing to 2.2 min.", "r²SCAN single point, 5 runs (cell with vacuum): from 10 s (32 atoms, 12 k-points) to 37 s (96 atoms, 9 k-points) on 16 vCPUs (AMD EPYC), summing to 1.7 min.", "r²SCAN single point, 3 runs: from 20 s (16 atoms, 72 k-points) to 26 s (32 atoms, 6 k-points, cell with vacuum) on 4 vCPUs (AMD EPYC), summing to 66 s.", "r²SCAN single point with band energies, 2 runs (cell with vacuum): 45 s (48 atoms, 12 k-points, bands at 29 k-points) and 73 s (96 atoms, 9 k-points, bands at 14 k-points) on 16 vCPUs (AMD EPYC).", "r²SCAN single point with band energies, 2 runs (16 atoms, bands at 1 k-point): 10 s (24 k-points) and 12 s (45 k-points) on 4 vCPUs (AMD EPYC).", "HSE06 single point with band energies (16 atoms, 24 k-points, bands at 2 k-points): 25 s on 16 vCPUs (AMD EPYC).", "HSE06 single point, 2 runs (cell with vacuum): 55 s (32 atoms, 6 k-points) and 77 s (64 atoms, 4 k-points) on 16 vCPUs (AMD EPYC).", "Together these used 7.2 vCPU-hours.", "These runs were for 2 cuts of its faces together."]}}